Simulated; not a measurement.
{"formula": "Ca3Ir6P5", "space_group": "Pmmn", "property": "Mössbauer parameters", "of": {"nucleus": "193Ir"}, "method": {"name": "r²SCAN", "program": "dft", "known_error": "These runs use's own PAW data, which differ from the ground state's."}, "notes": ["Spin–orbit coupling is left out, which can move the gradients at and beside Ir. In our tests it moved some heavy elements' by next to nothing, and Bi's in Bi₂Se₃ by over half.", "The line was fitted to shifts from −2.26 to +0.26 mm/s, so one outside that range may be further off."], "structure": {"origin_choice": 2, "cell": {"a": 3.839, "b": 12.099, "c": 9.92}, "sites": [["Ca", "2a", 0.25, 0.25, 0.2293], ["Ca", "4e", 0.25, 0.6035, 0.2559], ["Ir", "2b", 0.25, 0.75, 0.0126], ["Ir", "2b", 0.25, 0.75, 0.5324], ["Ir", "4e", 0.25, 0.0808, 0.4758], ["Ir", "4e", 0.25, 0.5461, 0.891], ["P", "2a", 0.25, 0.25, 0.5988], ["P", "4e", 0.25, 0.13, 0.9761], ["P", "4e", 0.25, 0.5755, 0.6602]], "relaxed_in": "r²SCAN", "starting_structure": "a calculated one from the Alexandria database"}, "values": {"sites": {"Ir1": {"isomer_shift_mm_per_s": 0.32, "quadrupole_splitting_mm_per_s": 2.36, "Vzz_1e21_V_per_m2": 15.1, "asymmetry": 0.25, "Vzz_axis": "along c"}, "Ir2": {"isomer_shift_mm_per_s": -0.47, "quadrupole_splitting_mm_per_s": -0.65, "Vzz_1e21_V_per_m2": -3.98, "asymmetry": 0.57, "Vzz_axis": "along a"}, "Ir3": {"isomer_shift_mm_per_s": -0.56, "quadrupole_splitting_mm_per_s": 0.52, "Vzz_1e21_V_per_m2": 3.09, "asymmetry": 0.79, "Vzz_axis": "towards a neighbouring P"}, "Ir4": {"isomer_shift_mm_per_s": -0.25, "quadrupole_splitting_mm_per_s": 0.97, "Vzz_1e21_V_per_m2": 5.87, "asymmetry": 0.69, "Vzz_axis": "along a"}}, "mean_isomer_shift_mm_per_s": -0.3}, "ground_state": {"method": "r²SCAN", "program": "dft", "energy_above_hull_meV_per_atom": 80, "magnetic_order": "none"}, "notes_on_the_results": {"notes": ["The parameters are for atoms at rest. Velocities are for the γ ray of 73 keV. The splitting has the sign of eQVzz, for the ground level's tabulated quadrupole moment Q of +751 mb (Stone, IAEA, INDC(NDS)-0833, 2021). A site's number counts its element's sites in the structure's order.", "By Löwdin's projections in the DFT code, Ir1's d orbitals hold 8.09 electrons, and dxy + dx²−y² − (dxz + dyz)/2 − dz² is −0.38, with z along the axis of Vzz; Ir2's d orbitals hold 8.08 electrons, and dxy + dx²−y² − (dxz + dyz)/2 − dz² is +0.11, with z along the axis of Vzz; Ir4's d orbitals hold 8.12 electrons, and dxy + dx²−y² − (dxz + dyz)/2 − dz² is −0.28, with z along the axis of Vzz. These counts move charge from anions to cations, so they compare only between sites with like neighbours, and to about 0.03 electron. A positive imbalance makes Vzz more positive, but uneven p orbitals, which aren't counted, often outweigh it.", "The isomer shift is against Ir metal, from the density at the nucleus by a straight line that is fitted to the measured shifts of 7 sites. So few sites make the known error itself unsure, and five of them are complex ions, which we calculated in salts of our own choice."]}, "run_times": {"this_property": ["r²SCAN single point with electric field gradients (28 atoms, 216 k-points): 1.9 min on 4 vCPUs (Intel Xeon).", "r²SCAN single point with electric field gradients on a coarser k-mesh as a check (28 atoms, 126 k-points): 2.2 min on 4 vCPUs (Intel Xeon).", "r²SCAN single point (28 atoms, 216 k-points): 56 s on 16 vCPUs (Intel Xeon).", "Together these used 31 vCPU-minutes."]}}